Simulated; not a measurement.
{"formula": "BaPdCr2O8", "space_group": "P-3", "property": "core-level shift in X-ray photoemission", "of": {"line": "Cr 2p", "reference": "chromium, in space group 229"}, "method": {"name": "r²SCAN without spin–orbit coupling, with a core electron taken out of one atom in a supercell of 36 atoms, and the valence electrons relaxed (ΔSCF). Our own script subtracts the reference crystal's result", "program": "VASP 6.6.1, with our DFT code and pydefect 0.10.1 for a charged supercell's images", "known_error": "Our only tests on magnets were ten lines of Fe, Co, Ni, NiO, Co₃Sn₂S₂, CuBi₂O₄ and VN (to which r²SCAN gives moments), of which divalent Cu's lay 1.5 eV below the measured one, and the others from 0.7 below to 0.4 above, while in ionic oxides without moments most lines were about 1 eV too high."}, "notes": ["The hole leaves the supercell charged. The screening part includes a correction of +0.49 eV for its periodic images, with the electrons' permittivity of 4.6 to 5.6 that our DFT code gives in PBEsol+U.", "Counted from the valence band's top, as the known error's measurements of such crystals are too, a shift tells as much of that top as of the atom's charge. Counted from the Fermi level, as most spectra are, the line would lie higher by up to that top's real distance from the conduction band. The top is r²SCAN's, whose error differs between kinds of state, so a small shift between two crystals with unlike tops may be the functional's.", "A positive shift is a higher binding energy than the reference's. The initial-state part is from the level's depth in the ground state, and the screening part is positive where the hole is screened less well than in the reference. Satellites, vibrations and surfaces are left out.", "The level's depth is from the crystal's own cell, and the screening part from two runs of the supercell with the same settings, with the hole and without. There the hole's atom is a species of its own, and the others may have softer PAW files.", "The reference was calculated at its measured structure.", "The remaining notes are on the crystal's structure and ground state.", "r²SCAN can choose the wrong magnetic order, or give one to a crystal that really has none."], "caution": "The crystal's structure or ground state is in some doubt; see the notes after the results.", "structure": {"cell": {"a": 5.247, "c": 7.489}, "sites": [["Ba", "1a", 0, 0, 0], ["Pd", "1b", 0, 0, 0.5], ["Cr", "2d", "1/3", "2/3", 0.2526], ["O", "2d", "1/3", "2/3", 0.0343], ["O", "6g", 0.0697, 0.3399, 0.3181]], "relaxed_in": "r²SCAN", "starting_structure": "a calculated one from the Alexandria database"}, "values": {"binding_energy_from_the_valence_band_top_eV": 576.87, "binding_energy_shift_eV": 2.61, "initial_state_part_eV": 1.56, "screening_part_eV": 1.06, "counted_from": "the valence band's top", "reference_counted_from": "the Fermi level"}, "ground_state": {"method": "r²SCAN", "program": "our DFT code", "energy_above_hull_meV_per_atom": 40, "magnetic_order": "ferromagnetic", "kind_of_order_is_decided_in_this_method": false}, "notes_on_the_results": {"notes": ["The spins were started in the crystal's ferromagnetic order. The reference, chromium, is calculated with no moments allowed, so any shift includes what the moments themselves do. The hole changes its atom's valence moment from 0.1 to 0.8 μB. A real line then has satellites, and this is the energy of its best screened part.", "The remaining notes are on the crystal's structure and ground state.", "The magnetic order is undecided, since the lowest states are too close to rank with confidence.", "The gap depends on the order: in r²SCAN and on the same k-points, another state, with opposed spins and no net moment, has a gap that is 0.06 eV wider.", "Without a U, the gap in r²SCAN of a compound with moments on an open d shell can be several times too narrow."]}, "run_times": {"this_property": ["Our DFT code, PBEsol+U DFPT permittivity and Born charges with their ground state (12 atoms, 192 k-points, further k-points of its own for the field's response, spin-polarised): 32 s on 16 vCPUs (AMD EPYC).", "pydefect, image-charge correction: 2 s on 4 vCPUs (AMD EPYC).", "Its runs, timed or not, include those on its reference."]}}